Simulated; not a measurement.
{"formula": "Sc8CuC4", "space_group": "I4/m", "property": "electric field gradients and quadrupole couplings", "method": {"name": "r²SCAN", "program": "dft", "known_error": "In our tests on 74 crystals, 83 quadrupole couplings of various elements lay typically 10% from the measured ones, and within 25% four times in five, though small ones can be far off."}, "notes": ["The gradients are for atoms at rest. Vzz is the tensor's principal value of largest size. A coupling is the size of eQVzz/h, for the isotope's tabulated quadrupole moment Q (Stone, IAEA, INDC(NDS)-0833, 2021). A site's number counts its element's sites in the structure's order."], "caution": "Some of these results are doubtful; see the notes after them.", "structure": {"cell": {"a": 11.379, "c": 3.377}, "sites": [["Sc", "8h", 0.0448, 0.3405, 0], ["Sc", "8h", 0.3161, 0.3543, 0], ["Cu", "2a", 0, 0, 0], ["C", "8h", 0.1532, 0.6758, 0]], "relaxed_in": "r²SCAN", "starting_structure": "a calculated one from the Alexandria database"}, "values": {"sites": {"Sc1": {"Vzz_1e21_V_per_m2": 7.63, "asymmetry": 0.94, "isotope": "45Sc", "quadrupole_coupling_size_MHz": 40.6, "highest_NQR_line_MHz": 7.87}, "Sc2": {"Vzz_1e21_V_per_m2": 0.81, "asymmetry": 0.39, "isotope": "45Sc", "quadrupole_coupling_size_MHz": 4.33, "highest_NQR_line_MHz": 0.913}, "Cu": {"Vzz_1e21_V_per_m2": 0.94, "asymmetry": 0.0, "Vzz_axis": "along c (towards a neighbouring Cu)", "isotope": "63Cu", "quadrupole_coupling_size_MHz": 4.98, "highest_NQR_line_MHz": 2.49}, "C": {"Vzz_1e21_V_per_m2": 0.8, "asymmetry": 0.3}}}, "ground_state": {"method": "r²SCAN", "program": "dft", "energy_above_hull_meV_per_atom": 106, "magnetic_order": "none"}, "notes_on_the_results": {"notes": ["At Cu, a coarser mesh of k-points changes the gradient by 20%.", "By Löwdin's projections, Cu's d orbitals hold 9.74 electrons, and dxy + dx²−y² − (dxz + dyz)/2 − dz² is −0.04, with z along the axis of Vzz. These counts move charge from anions to cations, so they compare only between sites with like neighbours, and to about 0.03 electron. A positive imbalance makes Vzz more positive, but uneven p orbitals, which aren't counted, often outweigh it.", "At Sc1, Sc2 and C, a coarser mesh of k-points may change the gradient by up to a quarter, or by 0.04 × 10²¹ V/m² where it is small.", "Where the asymmetry is near 1, Vzz's sign and axis say little."]}, "run_times": {"this_property": ["r²SCAN single point with electric field gradients, 2 runs (13 atoms): 10 s (540 k-points) and 15 s (1,029 k-points) on 16 vCPUs (AMD EPYC).", "r²SCAN single point (13 atoms, 540 k-points): 10 s on 16 vCPUs (AMD EPYC).", "Together these used 9.3 vCPU-minutes."]}}